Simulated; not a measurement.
{"formula": "TmZn", "space_group": "Pm-3m", "property": "relaxed structure and ground state", "method": {"name": "rVV10", "program": "VASP 6.6.1", "in_general": "The crystal is relaxed with density functional theory in VASP, a plane-wave PAW code, using rVV10, a nonlocal van der Waals functional, with spin. DFT starts from a learned potential's guess (PET-MAD or PET-OMat) where that lies near the starting structure, and from the starting structure too where the guess goes far. A few collinear magnetic orders are tried wherever a moment survives, and the relaxation keeps the starting symmetry unless such an order lowers it. All this is at 0 K, for perfectly ordered crystals, without zero-point energy, spin–orbit coupling or a Hubbard U. VASP gives the energies, forces and stresses, and our own optimiser moves the atoms and the cell, with the stress corrected for the finite cutoff.", "caveats": ["Holding 4f in the core can leave false steps in formation energy against La and Lu, which keep it in the valence. We haven't measured them in rVV10. A frozen 4f shell overstates the lanthanides' contraction. In our r²SCAN tests against measured cells, insulators' volumes were typically 2% too large with Pr or Nd and 1 to 2% too small with Dy to Tm, against 0.5% too large with Y, La or Lu.", "Our PAW files hold the 4f electrons of Tm in the core, as those of a trivalent ion, so its 4f moments and levels are left out unless a method treats that shell by name."]}, "notes": ["Tm is calculated as trivalent, with its 4f electrons held in the core, so their moment and levels are left out.", "Holding 4f in the core can leave false steps in formation energy against La and Lu, which keep it in the valence. We haven't measured them in rVV10. A frozen 4f shell overstates the lanthanides' contraction. In our r²SCAN tests against measured cells, insulators' volumes were typically 2% too large with Pr or Nd and 1 to 2% too small with Dy to Tm, against 0.5% too large with Y, La or Lu."], "structure": {"cell": {"a": 3.529}, "sites": [["Tm", "1a", 0, 0, 0], ["Zn", "1b", 0.5, 0.5, 0.5]], "relaxed_in": "rVV10", "starting_structure": "a measured one from the Crystallography Open Database", "before_relaxation": {"space_group": "Pm-3m", "cell": {"a": 3.514}, "sites": [["Tm", "1a", 0, 0, 0], ["Zn", "1b", 0.5, 0.5, 0.5]]}}, "values": {"volume_Å3_per_atom": 21.98, "density_g_per_cm3": 8.85, "formation_energy_eV_per_atom": -0.36, "band_gap_eV": 0.0, "magnetic_order_without_4f_moments": "none"}, "measured": ["Measured at an unlisted temperature: a = 3.514 Å (Sov. J. Contemp. Phys. 25, 24, 1990; COD 1539463). The relaxed volume is 1.3% larger."], "notes_on_the_results": {"notes": ["Relaxed TmZn: space group Pm-3m, 2 atoms in the primitive cell, 21.98 Å³ per atom, 8.85 g/cm³", "Neighbours: Tm has 8 Zn at 3.06 Å and 6 Tm at 3.53 Å. Zn has 8 Tm at 3.06 Å [cube]. The shortest Zn–Zn distance is 3.53 Å.", "Formation energy: −0.360 eV per atom, from hcp Tm (space group P6_3/mmc) and hcp Zn (space group P6_3/mmc).", "Magnetism: no moments. No lower state came from starting with parallel or opposed spins. Tm's 4f moment is left out, since its 4f electrons are held in the core.", "Band gap (rVV10): none, so it is a metal. The density of states at the Fermi level, averaged over about 0.1 eV, is 1.15 per eV per atom."]}, "run_times": {"this_calculation": ["The learned potential PET-OMat, first guess at the structure, which DFT may not use (2 atoms): 7 s on 4 vCPUs (Intel Xeon).", "VASP, rVV10 single point, 7 runs (light settings): from 6 s (2 atoms, 1,024 k-points) to 58 s (4 atoms, 512 k-points, spin-polarised) on 16 vCPUs, summing to 3.1 min.", "The learned potential PET-OMat, finite-difference Hessian to precondition DFT's relaxation, 2 runs (2 atoms): 9 s each on 4 vCPUs (Intel Xeon).", "VASP, rVV10 relaxation, 2 runs (2 atoms): 25 s (11×11×11 k-mesh, 2 steps) and 37 s (2,916 k-points, 3 steps) on 16 vCPUs.", "VASP, rVV10 single point with band energies (2 atoms, 11×11×11 k-mesh, bands at 118 k-points): 17 s on 16 vCPUs (AMD EPYC).", "Together these used 72 vCPU-minutes."]}}